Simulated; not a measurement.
{"material": "amorphous Ge₃₅Se₆₅", "family": "infrared chalcogenide glasses", "design": {"base": "Ge", "second": "Se", "second_percent": 65, "third": null, "third_percent": 0, "fourth": null, "fourth_percent": 0}, "nominal_atomic_percent": {"Ge": 35.0, "Se": 65.0}, "method": "One cell of this glass, which learned potentials quenched from the melt and DFT then relaxed. One cell's values scatter about the glass's. The melts were cooled under a load, which was chosen to bring six trial glasses near their measured densities. So fast a quench leaves more disorder than a real glass has, and the composition may really crystallise or unmix. VASP then calculated the cells in r²SCAN+rVV10 at one k-point, without spin. A cell counts as relaxed if no force is over 0.15 eV/Å. A learned potential proposes how the ions follow a strain or a field, and directions in which it slides are pinned. That can leave one cell's modulus a fifth too high. The moduli are Voigt's averages, an upper bound. Neighbours are counted within 0.4 Å of the sum of their covalent radii but not across four-membered rings, and their means are over the atoms. The mean bond length averages each kind of bond's median. The formation energy is from the elements' crystals and molecules, whose runs had their own cutoff and k-meshes, with no correction. The electrons' responses are plain r²SCAN's. The spectrum is of independent electrons on a finer mesh, with the empty bands raised by HSE06's shift. Tauc's line is fitted where α is 100,000 to 400,000 per cm. The index is at 1550 nm, from that spectrum alone. The index leaves out the defects' absorption, below the Tauc gap or under 0.25 eV in r²SCAN. A nearly gapless cell's index can be a fifth from the others'.", "check_against_measurements": {"summary": "Against measurements on chalcogenide films and glasses, this method's mean error, and its root-mean-square error in a change, were: density 3% low and 4% (32 cases, and 1 with no value); Young's modulus 14% low and 20% (32 cases); index 7% high and 11% (18 cases); dielectric constant κ 4% high and 24% (8 cases, and 2 with no value); Tauc gap 22% low and 29% (27 cases). Over amorphous materials of all sorts, they were 1% high and 2% for 50 bond lengths, and 1% high and 13% for 53 coordination numbers. Between like materials the Tauc gap did no better than predicting no change. There were too few cases to judge dielectric constant κ. No formation energy or thermal conductivity was compared.", "properties": {"density": {"bar": "met", "least_change_taken_as_resolved": "10%"}, "Young's modulus": {"bar": "missed, with an error in a change of 20%, against a bar of 13% and 44% for predicting no change", "least_change_taken_as_resolved": "22%"}, "refractive index": {"bar": "missed, with an error in a change of 11%, against a bar of 3.5% and 22% for predicting no change", "least_change_taken_as_resolved": "13%"}, "mean bond length": {"bar": "missed, with an error in a change of 2.7% among films, against a bar of 2% and 22% for predicting no change", "least_change_taken_as_resolved": "4%"}, "mean coordination number": {"bar": "missed, with an error in a change of 13% (15% among films), against a bar of 10% and 69% for predicting no change", "least_change_taken_as_resolved": "17%"}}, "failed": {"Tauc gap, between like materials": "an error in a change of 29%, against a bar of 9% and 24% for predicting no change"}}, "atoms_in_the_cell": {"Ge": 35, "Se": 65}, "density_g_per_cm3": 4.167, "youngs_modulus_gpa": 12.65, "mean_coordination": 2.7, "mean_bond_length_angstrom": 2.386, "formation_energy_ev_per_atom": -0.197, "static_dielectric_constant": 8.739, "refractive_index": 2.493, "tauc_gap_ev": 1.343, "bulk_modulus_gpa": 10.504, "shear_modulus_gpa": 4.868, "electronic_dielectric_constant": 6.025, "hse06_gap_between_levels_at_gamma_ev": 1.518, "failures": [], "structure_from_the_learned_potential": {"cubic_cell_side_angstrom": 14.368, "positions_angstrom": {"Ge": [[7.412, 12.555, 14.35], [10.889, 8.409, 6.49], [6.106, 2.686, 5.588], [12.246, 5.129, 14.155], [12.349, 11.511, 5.881], [0.512, 5.095, 4.774], [0.404, 13.987, 6.064], [11.202, 10.053, 3.516], [2.074, 13.991, 2.875], [6.655, 6.308, 12.448], [6.794, 11.01, 2.58], [2.1, 11.733, 8.484], [3.055, 7.356, 3.357], [8.618, 0.299, 12.071], [1.671, 2.393, 11.406], [8.63, 2.584, 7.59], [10.979, 2.267, 1.389], [5.312, 9.9, 5.136], [12.983, 5.204, 7.25], [5.323, 8.757, 8.682], [3.926, 5.054, 11.982], [1.893, 12.888, 0.011], [8.665, 9.751, 6.736], [8.148, 11.691, 10.639], [4.59, 6.222, 1.003], [12.322, 7.033, 11.49], [0.849, 9.449, 10.341], [2.991, 13.94, 11.096], [8.568, 2.959, 3.096], [14.131, 10.159, 13.525], [11.233, 2.587, 9.215], [11.698, 8.698, 0.412], [12.335, 1.942, 12.568], [2.559, 2.21, 5.375], [8.199, 8.559, 10.07]], "Se": [[13.147, 3.954, 9.3], [8.278, 12.831, 2.19], [10.3, 1.366, 3.48], [3.218, 4.652, 14.22], [6.522, 0.128, 13.493], [11.022, 6.413, 7.798], [1.174, 1.563, 7.167], [9.012, 3.345, 9.796], [13.31, 11.097, 3.753], [10.056, 11.532, 5.067], [7.262, 9.047, 3.971], [0.722, 6.861, 3.217], [3.821, 1.567, 12.058], [12.727, 9.721, 7.338], [0.163, 2.632, 13.233], [0.887, 5.922, 6.987], [6.324, 2.238, 3.288], [3.728, 0.365, 4.465], [7.614, 7.514, 8.089], [2.26, 0.726, 0.809], [1.695, 11.992, 6.161], [12.682, 13.543, 7.043], [4.615, 5.583, 3.273], [8.958, 4.983, 4.35], [2.549, 9.409, 8.684], [13.993, 6.25, 13.122], [10.597, 6.641, 0.638], [12.687, 4.271, 5.095], [11.266, 7.792, 4.182], [3.358, 12.205, 12.654], [10.232, 10.282, 1.368], [8.993, 3.461, 0.842], [7.69, 4.5, 6.253], [10.779, 1.948, 6.963], [3.571, 8.382, 1.278], [5.635, 10.766, 7.283], [14.024, 12.515, 13.609], [11.505, 0.497, 14.29], [1.62, 9.094, 12.554], [0.851, 0.364, 10.438], [5.119, 11.912, 3.95], [8.816, 7.138, 11.83], [2.293, 11.746, 2.051], [13.886, 9.1, 1.249], [7.639, 13.77, 9.845], [2.224, 4.522, 10.412], [10.953, 3.871, 12.539], [14.311, 0.072, 3.792], [12.842, 3.722, 1.621], [6.989, 0.982, 7.0], [4.588, 7.361, 11.816], [6.16, 10.558, 0.331], [9.758, 10.292, 9.464], [3.984, 13.066, 9.127], [1.673, 3.406, 3.589], [0.173, 11.725, 9.905], [6.869, 6.378, 0.433], [6.116, 4.148, 11.617], [13.837, 7.698, 9.68], [4.151, 3.616, 6.485], [12.018, 9.507, 12.503], [11.852, 0.728, 10.57], [9.254, 12.095, 12.773], [6.363, 10.004, 10.833], [3.369, 8.569, 5.374]]}}, "structure_relaxed_by_dft": {"cubic_cell_side_angstrom": 14.516, "positions_angstrom": {"Ge": [[7.736, 12.721, 14.307], [10.978, 8.625, 6.728], [6.216, 2.56, 5.897], [12.414, 5.299, 14.403], [12.423, 11.69, 5.979], [0.445, 5.158, 4.838], [0.453, 14.067, 6.184], [11.216, 10.205, 3.651], [2.009, 14.094, 2.876], [6.624, 6.351, 12.464], [6.809, 11.139, 2.355], [2.207, 11.8, 8.569], [2.924, 7.361, 3.16], [9.052, 0.458, 12.154], [1.707, 2.349, 11.503], [8.728, 2.631, 7.984], [11.256, 2.372, 1.529], [5.259, 9.938, 4.868], [13.107, 5.368, 7.368], [5.254, 8.345, 8.316], [3.976, 4.938, 12.055], [1.813, 13.028, 14.483], [8.772, 9.879, 7.195], [7.977, 12.17, 10.91], [4.564, 6.165, 0.876], [12.429, 7.183, 11.711], [0.881, 9.56, 10.43], [3.004, 14.019, 11.218], [8.827, 2.872, 3.361], [14.241, 10.273, 13.634], [11.444, 2.719, 9.421], [11.808, 8.878, 0.492], [12.578, 2.105, 12.815], [2.597, 2.153, 5.389], [7.973, 8.731, 10.101]], "Se": [[13.39, 4.022, 9.36], [8.284, 13.003, 2.113], [10.659, 1.359, 3.596], [3.317, 4.447, 14.304], [6.714, 14.473, 13.189], [11.161, 6.567, 7.982], [1.319, 1.475, 7.26], [9.291, 3.588, 10.069], [13.369, 11.21, 3.846], [10.125, 11.707, 5.198], [7.138, 9.103, 3.605], [0.593, 6.777, 3.112], [3.806, 1.486, 12.244], [12.854, 9.942, 7.476], [0.26, 2.862, 13.326], [0.857, 6.084, 7.007], [6.62, 2.052, 3.621], [3.739, 0.332, 4.372], [7.82, 7.513, 8.09], [1.968, 0.724, 0.818], [1.76, 12.077, 6.243], [12.85, 13.728, 7.139], [4.533, 5.607, 3.172], [9.101, 4.867, 4.7], [2.607, 9.462, 8.789], [14.142, 6.433, 13.346], [10.743, 6.796, 0.722], [12.766, 4.368, 5.243], [11.176, 7.963, 4.389], [3.371, 12.34, 12.837], [10.326, 10.443, 1.454], [9.19, 3.498, 1.103], [7.722, 4.44, 6.525], [10.847, 2.005, 7.224], [3.429, 8.273, 1.026], [5.526, 10.53, 7.112], [14.112, 12.629, 13.671], [11.851, 0.63, 0.055], [1.586, 9.196, 12.672], [0.842, 0.306, 10.609], [5.172, 12.038, 3.792], [8.689, 7.375, 11.907], [2.242, 11.869, 2.0], [14.016, 9.304, 1.269], [8.849, 14.14, 9.773], [2.325, 4.403, 10.428], [11.098, 3.978, 12.863], [14.454, 0.005, 3.919], [13.082, 3.902, 1.708], [6.995, 1.063, 7.626], [4.507, 7.249, 11.767], [6.441, 10.714, 0.053], [9.629, 10.386, 9.694], [4.053, 13.163, 9.256], [1.613, 3.43, 3.697], [0.256, 11.84, 9.951], [6.825, 6.452, 0.317], [6.215, 4.116, 11.731], [13.873, 7.896, 9.849], [4.181, 3.6, 6.452], [12.09, 9.635, 12.687], [12.104, 0.887, 10.82], [9.679, 12.512, 12.914], [5.873, 9.724, 10.358], [3.175, 8.764, 5.029]]}}, "run_times": ["melt and quench on a learned NEP in LAMMPS, and an anneal on PET-MAD-S 1.6, 6 runs (100 atoms): 713 to 1,383 s each on 4 vCPUs (AMD EPYC, Intel Xeon).", "r²SCAN+rVV10 relaxation in VASP, 6 runs (100 atoms): 389 to 2,825 s each on 16 vCPUs (AMD EPYC, Intel Xeon).", "r²SCAN response to a field in VASP, 4 runs (100 atoms): 1,396 to 2,297 s each on 16 vCPUs (AMD EPYC).", "r²SCAN+rVV10 force constants in VASP, 4 runs (100 atoms): 418 to 488 s each on 16 vCPUs (AMD EPYC, Intel Xeon).", "r²SCAN+rVV10 elastic constants in VASP, 6 runs (100 atoms): 781 to 1,011 s each on 16 vCPUs (AMD EPYC, Intel Xeon).", "HSE06 levels in VASP, 4 runs (100 atoms): 139 to 210 s each on 16 vCPUs (AMD EPYC, Intel Xeon).", "r²SCAN optical spectrum in VASP, 4 runs (100 atoms): 366 to 671 s each on 16 vCPUs (AMD EPYC, Intel Xeon)."]}